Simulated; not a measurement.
{"formula": "Tl2O3", "space_group": "Ia-3", "property": "relaxed structure and ground state", "method": {"name": "RPBE", "program": "dft", "in_general": "The crystal is relaxed with density functional theory in a plane-wave PAW code, using RPBE, a GGA functional, with spin. DFT starts from a learned potential's guess (PET-MAD or PET-OMat) where that lies near the starting structure, and from the starting structure too where the guess goes far. A few collinear magnetic orders are tried wherever a moment survives, and the relaxation keeps the starting symmetry unless such an order lowers it. All this is at 0 K, for perfectly ordered crystals, without zero-point energy, spin–orbit coupling, a Hubbard U or long-range dispersion forces."}, "values": {"volume_Å3_per_atom": 16.11, "density_g_per_cm3": 9.42, "formation_energy_eV_per_atom": -0.49, "band_gap_eV": 0.0, "magnetic_order": "none"}, "structure": {"cell": {"a": 10.882}, "sites": [["Tl", "8a", 0, 0, 0], ["Tl", "24d", 0.2841, 0, 0.25], ["O", "48e", 0.0951, 0.1371, 0.6347]], "relaxed_in": "RPBE", "starting_structure": "a measured one from the Crystallography Open Database", "before_relaxation": {"space_group": "Ia-3", "cell": {"a": 10.536}, "sites": [["Tl", "8a", 0, 0, 0], ["Tl", "24d", 0.2843, 0, 0.25], ["O", "48e", 0.1069, 0.1482, 0.6397]]}}, "measured": ["Measured at an unlisted temperature: a = 10.536 Å (Berastegui et al., Solid State Sciences 6, 433, 2004; COD 1535188). The relaxed volume is 10.2% larger. In the measured cell, the relaxed fractional coordinates put every atom within 0.18 Å of its measured place. One Tl atom's 6 nearest O in the measured crystal lie at a mean of 2.42 Å, and in the relaxed one the same atoms lie at a mean of 2.33 Å. Either the calculation or the measurement may be at fault, since published coordinates are often much less sure than the cell."], "notes_on_the_results": {"notes": ["Relaxed Tl₂O₃: space group Ia-3, 40 atoms in the primitive cell, 16.11 Å³ per atom, 9.42 g/cm³", "Neighbours: Tl1 has 6 O at 2.33 Å [TlO₆ octahedron, angles 81 to 99°]. Tl2 has 6 O (2 at 2.29, 2 at 2.35 and 2 at 2.39 Å). O has 4 Tl at 2.29 to 2.39 Å. The shortest Tl–Tl distance is 3.59 Å.", "DFT ends in this structure both from the starting structure and from a learned potential's guess.", "Formation energy: −0.490 eV per atom, from hcp Tl (space group P6_3/mmc) and O₂ molecules.", "Magnetism: no moments survive from a start with parallel spins.", "Band gap (RPBE): none, or under 0.05 eV, as the valence and conduction bands touch or nearly do. The density of states at the Fermi level, averaged over about 0.1 eV, is 0.10 per eV per atom."]}, "run_times": {"this_calculation": ["The learned potential PET-MAD, first guess at the structure, which DFT may not use (40 atoms): 13 s on 4 vCPUs (Intel Xeon).", "RPBE single point, 4 runs (40 atoms, 3×3×3 k-mesh): from 7 s (light settings) to 16 s (spin-polarised) on 4 vCPUs (AMD EPYC), summing to 49 s.", "RPBE single point (40 atoms, 6×6×6 k-mesh): 16 s on 16 vCPUs (AMD EPYC).", "RPBE relaxation, 2 runs (40 atoms): 11 s (3×3×3 k-mesh, 5 steps) and 17 s (4×4×4 k-mesh, 6 steps) on 16 vCPUs (Intel Xeon).", "RPBE single point with band energies (40 atoms, 5×5×5 k-mesh, bands at 38 k-points): 18 s on 16 vCPUs (Intel Xeon).", "Together these used 21 vCPU-minutes."]}}